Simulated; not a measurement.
{"formula": "ScCo2ZnGe2", "space_group": "P-3m1", "property": "orbital make-up of the electronic states", "method": {"name": "r²SCAN, with Löwdin's projections of the states", "program": "our DFT code", "known_error": "In our tests on 61 crystals, our DFT code and VASP agreed within 0.05 eV on a centre and 1 point on a share nine times in ten, but another choice of orbitals often changes a share by 10 to 60% of itself, and typically moves a centre by 0.1 eV, or by 0.3 for an early metal's d and 0.7 for a metal's p."}, "notes": ["Our DFT code projects the states on free atoms' orbitals, made orthogonal by Löwdin's method, and our own script averages over energy, so counts and shares are approximate.", "A shell's centre is the mean energy of the middle 80% of its filled states, over all its element's atoms, and its marks are the means around their 10% and 90% points. Its count includes its share of the bonds, so a formally empty shell has one too.", "In our tests against measurement (in arXiv:1505.05245 and arXiv:2007.11150), r²SCAN put the d states of Zn and Cd 1.6 to 3.2 eV too high.", "Energies are from the Fermi level, and states are counted down to −12 eV, or −17 for Sc 3d, Zn 3d, Ge 4s and Ge 4p. A shell may have gaps between its marks, so its centre is a mean and needn't be a level. Weight in a distant band can pull a mark far out, and the centre too.", "Densities of states are of both spins, and are converged to about 5%, except beside narrow peaks and in dips. Those at the Fermi level are averaged over about 0.1 eV, so beside a steep edge they take in its tail.", "The rest of the states lies in shells that aren't named, such as most elements' outer s, or in no orbital, as between the atoms. Most metals' empty p shells aren't projected on, so their neighbours' counts and shares take in part of that weight.", "The d shell of Sc is wide enough to take in part of the neighbours' states, so its weight in the filled states and at the Fermi level can be too high.", "The remaining notes are on the crystal's structure and ground state.", "r²SCAN puts the magnetic metals Cr, Fe and Co too low in energy beside many of their compounds, so one that has been made can seem unstable, most of all where that element is among its competing phases."], "caution": "The crystal's structure or ground state is in some doubt; see the notes after the results.", "values": {"filled_shells": {"Sc 3d": {"electrons_per_atom": 1.9, "centre_eV": -2.26, "lower_mark_eV": -6.8, "upper_mark_eV": -0.4}, "Co 3d": {"electrons_per_atom": 8.1, "centre_eV": -1.9, "lower_mark_eV": -3.9, "upper_mark_eV": -0.6}, "Zn 3d": {"electrons_per_atom": 9.9, "centre_eV": -7.81, "lower_mark_eV": -8.1, "upper_mark_eV": -7.2}, "Ge 4s": {"electrons_per_atom": 1.5, "centre_eV": -9.44, "lower_mark_eV": -11.2, "upper_mark_eV": -5.2}, "Ge 4p": {"electrons_per_atom": 3.3, "centre_eV": -3.74, "lower_mark_eV": -6.7, "upper_mark_eV": -1.4}}, "states_at_the_fermi_level_per_eV_per_atom": 0.54, "mean_states_per_eV_per_atom_in_ranges_from_the_fermi_level": {"−1.5 to 0 eV": 0.86, "−0.3 to 0 eV": 0.49, "0 to 0.3 eV": 0.58, "0 to 1.5 eV": 0.53}, "shares_at_the_fermi_level_percent": {"Co 3d": 60, "Ge 4p": 16, "Sc 3d": 16, "Ge 4s": 2, "Zn 3d": 1, "the rest": 6}, "states_at_the_fermi_level_per_eV_per_atom_of_its_element": {"Sc 3d": 0.52, "Co 3d": 0.98, "Zn 3d": 0.019, "Ge 4s": 0.026, "Ge 4p": 0.26}}, "structure": {"cell": {"a": 3.984, "c": 6.277}, "sites": [["Sc", "1a", 0, 0, 0], ["Co", "2d", "1/3", "2/3", 0.3549], ["Zn", "1b", 0, 0, 0.5], ["Ge", "2d", "1/3", "2/3", 0.7421]], "relaxed_in": "r²SCAN", "starting_structure": "a calculated one from the Alexandria database"}, "ground_state": {"method": "r²SCAN", "program": "our DFT code", "energy_above_hull_meV_per_atom": 54, "magnetic_order": "antiferromagnetic", "kind_of_order_is_decided_in_this_method": false}, "notes_on_the_results": {"notes": ["Within 1.5 eV of the Fermi level the density of states, per eV and atom and averaged over about 0.1 eV, is highest (1.74) at the lower end of that range. Within 1.5 eV of the Fermi level it is lowest (0.24) at the upper end of that range.", "The remaining notes are on the crystal's structure and ground state.", "The magnetic order is undecided, since the lowest states are too close to rank with confidence. DFT often gives a metal weak moments that the real one lacks, so this one's may not be real."]}, "run_times": {"this_property": ["Our DFT code, r²SCAN single point with density of states (12 atoms, 486 k-points, 3,179-point k-mesh for the density of states, spin-polarised): 99 s on 16 vCPUs (AMD EPYC)."]}}